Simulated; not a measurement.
{"formula": "Mo2Pd3Pt4", "space_group": "C2/m", "property": "optical response and colour of a metal", "method": {"name": "r²SCAN", "program": "dft", "known_error": "In our tests on 21 metals, its reflectance near 633 nm missed the measured one by 4 percentage points in the median, but by 19 to 28 in copper, TiN and AuAl₂, and in an earlier test by 38 in VN."}, "notes": ["The spectrum is that of independent particles, without local fields or spin–orbit coupling. The free electrons' damping isn't calculated, but taken as 0.1 eV. The transitions between bands are smeared by 0.1 eV, and their lifetimes, which would smooth peaks and dips, are left out.", "A reflectance is a flat surface's at normal incidence, and the colour is that of its mirror reflection in daylight. They and ε are means over polarisations. The film is free-standing and has that mean ε, and the sunlight is AM1.5G. The sphere is far smaller than the wavelength, and a value for a range is a mean over photon energy. The dip is the lowest clear local minimum from 390 to 750 nm, and its place is only rough.", "The lowest plasmon is taken as the first energy at which ε₁ rises through zero with an ε₂ under 2, or under 5 if that zero is sharp."], "values": {"unscreened_plasma_energy_of_free_electrons_eV": 3.52, "least_unscreened_plasma_energy_over_polarisations_eV": 2.84, "polarisation_of_plasmon_and_onset": "in the direction in which the crystal conducts best", "lowest_plasmon_eV": null, "interband_onset_eV": null, "reflectance_percent": {"450 nm": 71, "550 nm": 70, "633 nm": 64, "650 nm": 64}, "permittivity_at_633_nm": {"ε1": 14, "ε2": 47}, "dip_in_reflectance": {"wavelength_nm": 700, "reflectance_percent": 63}, "interband_ε2": {"0.5 eV": 64, "0.75 eV": 68, "1 eV": 66, "1.25 eV": 54, "1.5 eV": 46, "2 eV": 49, "3 eV": 25, "5 eV": 6.3}, "colour_CIELAB": {"L*": 86, "a*": -3, "b*": -2, "C*": 3}, "sunlight_absorbed_by_an_opaque_piece_percent": 33, "daylight_through_a_10_nm_film_percent": 6, "width_of_hyperbolic_range_eV": 0.0, "absorption_of_a_small_sphere_in_water_um2_per_um3": {"400 to 700 nm": 6.2, "700 to 1350 nm": 2.5}, "mean_interband_ε2_from_800_to_2500_nm": 60}, "structure": {"cell": {"a": 8.765, "b": 3.899, "c": 8.311, "beta": 108.17}, "sites": [["Mo", "4i", 0.3305, 0, 0.7718], ["Pd", "2a", 0, 0, 0], ["Pd", "4i", 0.3287, 0, 0.442], ["Pt", "4i", 0.0011, 0, 0.3265], ["Pt", "4i", 0.3324, 0, 0.108]], "relaxed_in": "r²SCAN", "starting_structure": "a calculated one from the Alexandria database"}, "ground_state": {"method": "r²SCAN", "program": "dft", "energy_above_hull_meV_per_atom": 27, "magnetic_order": "none"}, "notes_on_the_results": {"notes": ["The free electrons' plasma energy is 3.52 eV (3.9 at 3° from c, 3.7 along b and 2.8 nearly perpendicular to the bc plane). The plasmon is given for light polarised in the direction in which the crystal conducts best. That polarisation's ε₁ first rises through zero at 0.46 eV, but with an ε₂ of 78 that is too damped to count as a plasmon. That polarisation has no plasmon up to 24 eV.", "Up to 8 eV, the mean ε₂ of the transitions between bands has a local peak of 59 at 2.2 eV. For light polarised in the direction in which the crystal conducts best, the ε₂ of the transitions between bands is already over 1 at 0.3 eV, the lowest energy that is looked at, so no onset is given.", "The absorption of a small sphere of it in water has no strong, clear peak between 0.5 and 5 eV, but rises to 72 μm² per μm³ by 5 eV. The sphere's plasmon needs ε₁ near −3.5 and a small ε₂.", "From 1.44 eV to 1.86 eV, ε₁ is negative for one polarisation and positive for another, and that is the widest of several such stretches. But to count as hyperbolic it has to be larger in size than ε₂ in both, and no such range is 0.05 eV wide. Within that stretch it comes nearest at 1.56 eV, where ε is −2.1 + 49i at 35° from c and 22 + 39i at 17° from a."]}, "run_times": {"this_property": ["r²SCAN single point with independent-particle optics (9 atoms, 480 k-points, 240-point k-mesh for the optics, 165 bands, k·p interpolation between the k-points): 4.9 min on 4 vCPUs (AMD EPYC)."]}}